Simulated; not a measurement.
{"material": "amorphous Ta₀.₉Al₀.₁O₂.₄ on Si", "family": "amorphous insulators on silicon, germanium and other cubic channels", "design": {"channel": "Si", "host": "Ta", "guest": "Al", "share": 0.1, "nitrogen": 0}, "what": "one cell of amorphous Ta₀.₉Al₀.₁O₂.₄", "formula": "Al3Ta27O72", "method": "Quenched from the melt with the learned potential PET-MAD, which also gave the vibrations, and relaxed with its cell in r²SCAN (our DFT code). The gap with vibrations is from one snapshot, so its difference from the gap at rest is noisy. A gap is at Γ. It passes over one filled level for every 20 anions, and up to as many empty ones that are spread over fewer than ten atoms. The optical permittivity is from r²SCAN in VASP.", "check_against_measurements": {"summary": "This method failed its check, against internal photoemission from one group on 12 channels and photoemission from seven groups on silicon. Between channels, a change in the insulator's conduction edge over the channel's valence edge was 0.68 eV off (root mean square), where 0.5 was allowed and predicting no change gives 0.70. A change of insulator was 0.69 eV off for electrons, against 0.64, and 0.87 for holes, against 0.92. Without silica, both were about twice as far off as predicting no change. Against internal photoemission, the conduction edges of insulators other than silica lay 0.5 eV too low on silicon, on average, and 0.5 eV too high on germanium. Barriers for holes were 0.7 eV too high on average, and Al₂O₃'s and HfO₂'s on silicon 0.9 to 2.3 eV too high. Nine of the alloy channels weren't compared, SiGe among them. The channel's gap, which the barrier for electrons subtracts, is unchecked, as are the density, the permittivity and the bonds.", "properties": {}}, "caveats": ["By our own rule, a cell is partly crystallised if its cations' strongest Bragg peak is over half a perfect crystal's. Glassy ones have 0.15 to 0.4 of it, and some lie between.", "The hybrid's gaps of these glasses can miss those of real films by about 2 eV either way. Silica's is 9.9 eV against a measured 8.9 (Afanas'ev and Stesmans, 2000)."], "quench_ps": 14.4, "partly_crystallised": false, "density_g_cm3": 6.417, "optical_permittivity_zz": 3.776, "gap_ev": {"r2scan": 3.922, "hse06": 4.975, "dielectric_dependent_pbe0": 5.878, "dielectric_dependent_pbe0_with_vibrations": 5.748}, "cations": {"Al": {"anions_around": 4.0, "median_bond_angstrom": 1.746}, "Ta": {"anions_around": 5.407, "median_bond_angstrom": 1.944}}, "largest_force_left_ev_angstrom": 0.048, "structure_from_learned_potential": {"lattice_angstrom": [[11.626, 0.0, 0.0], [0.0, 11.626, 0.0], [0.0, 0.0, 11.626]], "sites_fractional": [["O", 0.1323, 0.7535, 0.8557], ["O", 0.7935, 0.7416, 0.5243], ["O", 0.3454, 0.2099, 0.2584], ["O", 0.7051, 0.9487, 0.8958], ["Ta", 0.7529, 0.0285, 0.762], ["O", 0.1598, 0.3365, 0.3274], ["O", 0.5409, 0.7635, 0.0047], ["O", 0.2153, 0.5106, 0.4687], ["O", 0.7191, 0.6561, 0.2963], ["Ta", 0.0389, 0.7182, 0.7206], ["Al", 0.8246, 0.6565, 0.4007], ["Ta", 0.3804, 0.3723, 0.6878], ["O", 0.7349, 0.8763, 0.6746], ["O", 0.6867, 0.1743, 0.7513], ["Ta", 0.1047, 0.7761, 0.0118], ["O", 0.9054, 0.5537, 0.199], ["O", 0.714, 0.5212, 0.6882], ["Ta", 0.4021, 0.7463, 0.11], ["O", 0.9474, 0.121, 0.1087], ["O", 0.076, 0.5596, 0.7173], ["O", 0.5672, 0.2815, 0.9718], ["O", 0.4107, 0.5086, 0.6222], ["O", 0.1639, 0.2341, 0.0993], ["O", 0.2221, 0.0141, 0.7131], ["Ta", 0.3809, 0.0616, 0.1637], ["O", 0.0365, 0.3337, 0.5264], ["Ta", 0.9895, 0.4835, 0.0641], ["Ta", 0.7639, 0.6144, 0.1476], ["O", 0.0649, 0.2296, 0.7703], ["O", 0.5465, 0.197, 0.4008], ["O", 0.1755, 0.7021, 0.3292], ["O", 0.4147, 0.6913, 0.2564], ["O", 0.5553, 0.0817, 0.1702], ["O", 0.7584, 0.1264, 0.2831], ["Ta", 0.3824, 0.1588, 0.4185], ["Ta", 0.0461, 0.3872, 0.7512], ["O", 0.2073, 0.3699, 0.6662], ["Al", 0.6799, 0.8136, 0.9517], ["Ta", 0.3769, 0.0556, 0.7129], ["Ta", 0.6913, 0.3969, 0.0044], ["O", 0.5838, 0.6978, 0.6026], ["O", 0.8648, 0.3255, 0.3495], ["Ta", 0.4142, 0.2791, 0.9462], ["O", 0.4168, 0.0723, 0.5574], ["O", 0.8657, 0.5314, 0.4727], ["Ta", 0.7865, 0.9172, 0.5166], ["Ta", 0.0653, 0.7938, 0.411], ["Ta", 0.506, 0.6323, 0.894], ["Ta", 0.1004, 0.0855, 0.0682], ["O", 0.7519, 0.2921, 0.1165], ["O", 0.3841, 0.2033, 0.7858], ["O", 0.3645, 0.4076, 0.8455], ["O", 0.5453, 0.3427, 0.6957], ["O", 0.7621, 0.3501, 0.8652], ["O", 0.2201, 0.0226, 0.163], ["O", 0.4161, 0.9068, 0.1233], ["O", 0.4684, 0.9547, 0.7777], ["O", 0.0115, 0.6543, 0.0373], ["O", 0.2405, 0.7619, 0.0949], ["O", 0.7401, 0.3127, 0.5535], ["O", 0.2093, 0.1568, 0.4523], ["O", 0.8252, 0.5032, 0.0094], ["Ta", 0.2406, 0.3625, 0.1845], ["Ta", 0.1925, 0.3547, 0.4851], ["O", 0.3564, 0.3038, 0.5167], ["Ta", 0.305, 0.6135, 0.3657], ["O", 0.3752, 0.1345, 0.0163], ["O", 0.9673, 0.3446, 0.1406], ["O", 0.9389, 0.7352, 0.3399], ["O", 0.4249, 0.0216, 0.3341], ["O", 0.1464, 0.9347, 0.3857], ["O", 0.149, 0.4772, 0.1183], ["O", 0.4215, 0.6754, 0.7676], ["O", 0.5839, 0.4951, 0.8981], ["O", 0.0268, 0.8939, 0.7227], ["O", 0.1223, 0.0654, 0.9124], ["O", 0.3633, 0.3617, 0.0725], ["O", 0.8976, 0.3831, 0.6835], ["O", 0.9434, 0.9275, 0.4591], ["O", 0.6574, 0.7131, 0.834], ["Ta", 0.0613, 0.0521, 0.7519], ["Ta", 0.7043, 0.3435, 0.7126], ["O", 0.0425, 0.912, 0.0594], ["O", 0.0286, 0.0966, 0.5931], ["O", 0.077, 0.7368, 0.5582], ["O", 0.8999, 0.0607, 0.8069], ["Ta", 0.8737, 0.2287, 0.2114], ["O", 0.0263, 0.4277, 0.9073], ["Ta", 0.7217, 0.6808, 0.6797], ["Ta", 0.6135, 0.0759, 0.3177], ["O", 0.6706, 0.9427, 0.4047], ["Al", 0.4428, 0.6551, 0.618], ["O", 0.3903, 0.6153, 0.0075], ["O", 0.6384, 0.5151, 0.1161], ["O", 0.9891, 0.1426, 0.3288], ["O", 0.8848, 0.6986, 0.7434], ["Ta", 0.0676, 0.0687, 0.4405], ["O", 0.3702, 0.6875, 0.4908], ["O", 0.3293, 0.4769, 0.2773], ["O", 0.7645, 0.7487, 0.0579], ["Ta", 0.8782, 0.3776, 0.4992], ["O", 0.7902, 0.0571, 0.5885]]}, "structure_after_r2scan": {"lattice_angstrom": [[11.982, 0.072, -0.185], [0.072, 11.462, 0.069], [-0.185, 0.069, 11.532]], "sites_fractional": [["O", 0.1182, 0.767, 0.8587], ["O", 0.7919, 0.7433, 0.517], ["O", 0.3372, 0.2047, 0.2652], ["O", 0.7066, 0.9534, 0.8864], ["Ta", 0.7586, 0.0328, 0.7546], ["O", 0.1551, 0.3359, 0.3327], ["O", 0.5485, 0.7643, 0.0001], ["O", 0.2209, 0.5112, 0.4683], ["O", 0.7241, 0.6568, 0.285], ["Ta", 0.0307, 0.7279, 0.7194], ["Al", 0.8258, 0.6588, 0.3939], ["Ta", 0.3819, 0.3739, 0.6882], ["O", 0.7359, 0.8805, 0.6654], ["O", 0.6821, 0.1717, 0.7386], ["Ta", 0.1095, 0.7738, 0.0186], ["O", 0.908, 0.5551, 0.1956], ["O", 0.7152, 0.5237, 0.6803], ["Ta", 0.4114, 0.7416, 0.104], ["O", 0.939, 0.1136, 0.1107], ["O", 0.0785, 0.5648, 0.7229], ["O", 0.5619, 0.2909, 0.9854], ["O", 0.4124, 0.5106, 0.6184], ["O", 0.1544, 0.2245, 0.1098], ["O", 0.2122, 0.02, 0.7269], ["Ta", 0.3775, 0.0558, 0.1672], ["O", 0.0431, 0.3511, 0.5389], ["Ta", 0.9892, 0.4795, 0.0666], ["Ta", 0.7694, 0.6163, 0.1369], ["O", 0.0777, 0.2318, 0.7688], ["O", 0.5348, 0.1942, 0.4173], ["O", 0.1722, 0.7007, 0.3223], ["O", 0.4124, 0.6818, 0.2511], ["O", 0.5469, 0.0945, 0.1798], ["O", 0.7501, 0.1417, 0.2924], ["Ta", 0.3784, 0.1471, 0.4282], ["Ta", 0.0495, 0.3968, 0.7513], ["O", 0.2151, 0.3756, 0.672], ["Al", 0.6789, 0.8178, 0.9446], ["Ta", 0.3643, 0.0509, 0.7265], ["Ta", 0.6937, 0.396, 0.9991], ["O", 0.5841, 0.7005, 0.593], ["O", 0.8779, 0.3173, 0.3581], ["Ta", 0.4138, 0.2803, 0.9519], ["O", 0.4033, 0.0563, 0.5688], ["O", 0.8638, 0.5314, 0.4689], ["Ta", 0.7938, 0.921, 0.5092], ["Ta", 0.064, 0.7898, 0.4081], ["Ta", 0.5152, 0.6333, 0.8857], ["Ta", 0.0909, 0.0762, 0.0798], ["O", 0.7557, 0.2931, 0.1154], ["O", 0.3865, 0.2042, 0.7893], ["O", 0.3777, 0.4133, 0.8468], ["O", 0.544, 0.3421, 0.6887], ["O", 0.7572, 0.3403, 0.8614], ["O", 0.2248, 0.0148, 0.1644], ["O", 0.4249, 0.9041, 0.125], ["O", 0.4427, 0.9446, 0.8026], ["O", 0.0218, 0.649, 0.039], ["O", 0.2549, 0.7566, 0.0788], ["O", 0.7463, 0.3161, 0.5552], ["O", 0.2085, 0.1537, 0.459], ["O", 0.827, 0.5002, 0.0054], ["Ta", 0.237, 0.3522, 0.1916], ["Ta", 0.1934, 0.3547, 0.4907], ["O", 0.3522, 0.2983, 0.523], ["Ta", 0.3019, 0.6129, 0.3604], ["O", 0.3752, 0.1308, 0.0188], ["O", 0.9634, 0.3395, 0.1452], ["O", 0.9375, 0.7354, 0.3363], ["O", 0.4249, 0.0156, 0.3399], ["O", 0.1487, 0.93, 0.3972], ["O", 0.1433, 0.4673, 0.1215], ["O", 0.4305, 0.6823, 0.7587], ["O", 0.5943, 0.495, 0.8797], ["O", 0.0209, 0.8993, 0.7084], ["O", 0.1049, 0.0573, 0.9232], ["O", 0.3491, 0.3561, 0.0728], ["O", 0.9039, 0.3875, 0.6884], ["O", 0.947, 0.9274, 0.4552], ["O", 0.6599, 0.7174, 0.8255], ["Ta", 0.0557, 0.0633, 0.7544], ["Ta", 0.6966, 0.349, 0.7072], ["O", 0.047, 0.9019, 0.0866], ["O", 0.0235, 0.1062, 0.5907], ["O", 0.0726, 0.7298, 0.5557], ["O", 0.901, 0.0709, 0.8052], ["Ta", 0.8735, 0.2242, 0.2146], ["O", 0.0252, 0.4249, 0.9087], ["Ta", 0.7205, 0.6868, 0.6715], ["Ta", 0.611, 0.0864, 0.325], ["O", 0.6746, 0.9458, 0.4003], ["Al", 0.447, 0.6577, 0.6094], ["O", 0.4072, 0.6108, 0.9998], ["O", 0.6429, 0.5224, 0.1012], ["O", 0.9962, 0.135, 0.322], ["O", 0.8824, 0.7013, 0.7374], ["Ta", 0.0702, 0.0665, 0.4441], ["O", 0.3682, 0.6915, 0.4837], ["O", 0.3238, 0.4705, 0.2788], ["O", 0.771, 0.7535, 0.0478], ["Ta", 0.8835, 0.3784, 0.5056], ["O", 0.7991, 0.0613, 0.5823]]}, "run_times": ["r²SCAN and HSE06 on the channel's crystal in our DFT code (8 atoms): 26 s on 16 vCPUs (Intel Xeon).", "melt, quench and vibrations of the glass with PET-MAD, 6 runs (102 atoms): 797 to 1,451 s each on 4 vCPUs (AMD EPYC, Intel Xeon).", "r²SCAN relaxation of the glass in our DFT code, 6 runs (102 atoms): 92 to 294 s each on 16 vCPUs (AMD EPYC).", "levels of the glass in our DFT code, once with HSE06 and twice with dielectric-dependent PBE0, 6 runs (102 atoms): 207 to 438 s each on 16 vCPUs (AMD EPYC, Intel Xeon).", "melt and quench of the insulator on the channel with PET-MAD, 10 runs (213 atoms): 457 to 1,401 s each on 16 vCPUs (AMD EPYC, Intel Xeon).", "r²SCAN relaxation of the stack in our DFT code, 10 runs (213 atoms): 95 to 152 s each on 16 vCPUs (AMD EPYC, Intel Xeon)."]}